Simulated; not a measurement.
{"defect": "a vacancy of N", "place": "in the electrode's outer plane at interface 1", "stack": "amorphous HfO₂ and amorphous SiO₂ between TiN(001) electrodes with 1.7 more O per nm²", "series": ["The electrode's outermost N site at interface 1, in a stack of amorphous HfO₂ and amorphous SiO₂ between TiN(001) electrodes with 1.7 more O per nm², by what takes it", "A vacancy of N, in a stack of amorphous HfO₂ and amorphous SiO₂ between TiN(001) electrodes with 1.7 more O per nm², by its depth"], "model": "The clean cell has 311 atoms and an area of 116 Å², with sides of 10.8 and 10.8 Å. It repeats the electrode and the oxide with no vacuum, so it's a shorted capacitor with two interfaces, whose outer planes of metal are 23.0 Å apart. The amorphous HfO₂ lies at interface 1 and reaches 12.2 Å from it, and the amorphous SiO₂ at interface 2. The electrode is 5 atomic planes of rock-salt TiN(001). It has r²SCAN's lattice. The oxide has 2 O atoms beyond its formula for each interface. So thin a glass lies partly in layers along the electrodes. The clean stack has fields of its own, which a charged defect feels: its bands fall towards the boundary between the oxides from both sides, by about 1.2 eV through the SiO₂. The learned potential PET-MAD melted the oxide and cooled it over 19 ps to its bulk's density, with springs that kept the electrode whole, the silica fully bonded and the layers from mixing. r²SCAN took the lowest of 3 such stacks, tried 56 local disturbances on it (none of the last round lowered it by over 0.06 eV), and relaxed its atoms and period. It is one model, and a real interface has many structures. A barrier comes from a straight line through the oxide's inner potentials, extended towards the metal, though in a glass they can bend. ", "method": "Plane-wave PAW DFT, with waves that fade out about a cutoff of 510 eV and end at 561, a shifted 2×2×1 k-mesh and 0.2 eV of Gaussian smearing, extrapolated to none. The meta-GGA r²SCAN relaxed all the atoms. The screened hybrid HSE06, the meta-GGA LAK and the GGA PBEsol are single points on its structures. Each functional's last run had a search for lower electronic states, and a free spin unless a note says otherwise. A hybrid gives the oxide the widest gap of these, and is the least suited to the metal. The learned potential PET-MAD relaxed 16 starts at this site. r²SCAN relaxed 2 of the resulting forms. Before r²SCAN's lowest form was chosen, another learned potential relaxed 64 distortions of the best so far, which gave no new form to try. The lattice is the clean stack's. Every formation energy includes r²SCAN's step to a 4×4×1 mesh, which is +0.02 eV. The oxide's band edges are its bulk's in the same functional, lined up by the potential at its inner atoms. A glass's lie in the tails of its bands. The cell is neutral, so any charge on the defect comes from the electrodes, whose Fermi level sets it. Every value is for this cell's 8.6 × 10¹³ defects per cm², with no correction to a lone defect. Inside the oxide that density favours smaller charges, lowers a positive defect's levels and raises a negative one's. No value has vibrations or temperature.", "known_errors": "Against 10 measured barriers for electrons, in stacks with stoichiometric interfaces, HSE06 was 1.34 eV off on average (42% of their size), mostly too low. That failed our check, as it did no better between like cases than predicting no change. Against 8 measured barriers for electrons, in stacks with oxidised interfaces, HSE06 was 0.80 eV off on average (25% of their size), mostly too low. That failed our check, as it did no better between like cases than predicting no change. A defect's shift of the barrier had the measured sign in 9 of 9 cases in HSE06, as a median over sites, though 7 of those medians were under 0.1 eV. No formation energy or size of a shift was checked. Where this model's barriers differ from a real gate's, a defect inside the oxide can take another charge there, and its energy differs by about its charge times that. In r²SCAN, doubling the cell's area (at one k-point) lowered the formation energies of charged defects inside the oxide by 0.07 to 0.21 eV in HfO₂ (four cases, averaging 3.5% of their mean size) and by 0.4 to 0.5 eV in SiO₂ (three, 23%). It moved two in amorphous Al₂O₃ by −0.1 and +0.7 eV, the second of which had rebuilt the small cell's glass, and two at an interface by up to 0.06 eV. A harder search, from other random starts, agreed within 0.02 eV in 22 of 23 sampled cases, and lowered one O vacancy in a glass by 1.4 eV (23%). Both used only PET-MAD. Further starts from another learned potential lowered 5 of 50 cases by over 0.1 eV, by a median of 0.4 eV (19%) and up to 4.8, and the method says whether this case had those. No search annealed, so a lower form can still be missed, above all in a glass.", "conventions": "A formation energy exchanges atoms with N₂ molecules. Edges and peaks count from the Fermi level, and the near atoms' places from the defect, with z rising through the oxide from interface 1 to 2. The barrier runs from the Fermi level to the oxide's conduction edge. The bands' shift fades towards a far electrode because the two are shorted. The barrier's shift follows that of the bands back to the nearer interface, and a positive one raises the electrode's effective work function.", "the_site_in_the_clean_stack_in_r²SCAN": [{"atom": "N120", "bonds_angstrom": ["Ti 2.06", "Ti 2.08", "Ti 2.09", "Ti 2.10", "Ti 2.12"], "bader_charge": -1.68}], "formation_energy_eV": {"HSE06": 2.57, "LAK": 2.94, "r²SCAN": 2.95, "PBEsol": 2.67}, "shift_of_that_barrier_eV": {"HSE06": -0.08, "LAK": -0.08, "r²SCAN": -0.08, "PBEsol": -0.07}, "agreement_of_the_functionals": {"formation_energy": "the same sign in all, with a spread of 0.38 eV, or 14% of its mean size", "shift_of_the_barrier": "the same sign in all, with a spread of 0.01 eV, or 13% of its mean size"}, "relaxed_structure": {"r²SCAN": {"bonds_angstrom": {"Ti123": {"O219": 2.02, "N111": 2.04, "N105": 2.05, "N89": 2.07, "N112": 2.17}, "Ti100": {"N68": 2.07, "N98": 2.1, "N80": 2.11, "N89": 2.12, "N90": 2.13}, "Ti128": {"N127": 1.99, "N121": 2.04, "O309": 2.06, "N98": 2.14, "N108": 2.18}, "Ti124": {"N113": 2.01, "O165": 2.03, "N90": 2.05, "N121": 2.1, "N112": 2.12}, "Ti110": {"N107": 1.96, "O181": 2.06, "N105": 2.08, "N80": 2.09, "N108": 2.12}}, "distances_across_the_vacancy_angstrom": {"Ti128–Ti124": {"now": 3.07, "clean": 2.87}, "Ti123–Ti110": {"now": 3.14, "clean": 2.91}, "Ti123–Ti100": {"now": 3.1, "clean": 2.97}, "Ti100–Ti124": {"now": 3.08, "clean": 2.97}, "Ti123–Ti124": {"now": 3.21, "clean": 3.0}, "Ti100–Ti110": {"now": 3.14, "clean": 3.01}}, "largest_move_of_a_host_atom_angstrom": {"within 5 Å": 0.17, "beyond": 0.04}, "near_atoms_angstrom": {"Ti100": [-0.03, -0.01, -2.08], "Ti123": [2.19, 0.39, 0.05], "Ti128": [-2.2, -0.36, 0.14], "Ti124": [-0.48, 2.18, 0.03], "Ti110": [0.46, -2.23, 0.07], "O309": [-1.68, -0.46, 2.13], "N89": [2.05, 0.42, -2.02], "N80": [0.39, -2.07, -2.01], "N98": [-2.08, -0.4, -2.0], "N90": [-0.44, 2.08, -2.02], "O165": [-0.38, 2.08, 2.06], "N105": [2.46, -1.64, 0.04], "N112": [1.61, 2.48, 0.16], "N108": [-1.64, -2.47, 0.14], "O219": [2.1, 0.49, 2.07], "N121": [-2.52, 1.66, 0.07], "O181": [0.36, -2.29, 2.13], "N68": [-0.02, 0.01, -4.16], "N127": [-4.13, -0.8, 0.01], "N107": [0.82, -4.16, 0.01], "N113": [-0.88, 4.15, 0.19], "N111": [4.16, 0.85, 0.27]}}}, "electrons": {"HSE06": {"oxide_edges_nearest_the_defect_in_the_clean_stack_eV": {"valence": -4.18}, "bader_charges": {"Ti123": 1.8, "Ti100": 1.47, "Ti128": 1.83, "Ti124": 1.79, "Ti110": 1.84}, "their_changes_from_the_clean_stack": {"Ti123": -0.21, "Ti100": -0.41, "Ti128": -0.19, "Ti124": -0.2, "Ti110": -0.17}, "spin_on_the_near_atoms_muB": 0.0, "shift_of_the_oxide's_bands_eV_by_distance_from_that_interface": {"5 Å": -0.07, "8 Å": -0.07, "11 Å": -0.07, "15 Å": -0.05, "18 Å": -0.03}}, "LAK": {"oxide_edges_nearest_the_defect_in_the_clean_stack_eV": {"valence": -3.49}, "bader_charges": {"Ti123": 1.82, "Ti100": 1.41, "Ti128": 1.85, "Ti124": 1.82, "Ti110": 1.86}, "their_changes_from_the_clean_stack": {"Ti123": -0.19, "Ti100": -0.49, "Ti128": -0.18, "Ti124": -0.18, "Ti110": -0.16}, "spin_on_the_near_atoms_muB": 0.0, "shift_of_the_oxide's_bands_eV_by_distance_from_that_interface": {"5 Å": -0.07, "8 Å": -0.07, "11 Å": -0.07, "15 Å": -0.05, "18 Å": -0.03}}, "r²SCAN": {"oxide_edges_nearest_the_defect_in_the_clean_stack_eV": {"valence": -3.34}, "bader_charges": {"Ti123": 1.75, "Ti100": 1.42, "Ti128": 1.78, "Ti124": 1.75, "Ti110": 1.79}, "their_changes_from_the_clean_stack": {"Ti123": -0.2, "Ti100": -0.41, "Ti128": -0.18, "Ti124": -0.19, "Ti110": -0.16}, "spin_on_the_near_atoms_muB": 0.0, "shift_of_the_oxide's_bands_eV_by_distance_from_that_interface": {"5 Å": -0.07, "8 Å": -0.07, "11 Å": -0.07, "15 Å": -0.05, "18 Å": -0.03}}, "PBEsol": {"oxide_edges_nearest_the_defect_in_the_clean_stack_eV": {"valence": -2.91}, "bader_charges": {"Ti123": 1.65, "Ti100": 1.39, "Ti128": 1.69, "Ti124": 1.65, "Ti110": 1.69}, "their_changes_from_the_clean_stack": {"Ti123": -0.2, "Ti100": -0.34, "Ti128": -0.18, "Ti124": -0.18, "Ti110": -0.16}, "spin_on_the_near_atoms_muB": 0.0, "shift_of_the_oxide's_bands_eV_by_distance_from_that_interface": {"5 Å": -0.06, "8 Å": -0.06, "11 Å": -0.06, "15 Å": -0.05, "18 Å": -0.02}}}, "run_times": ["search of the defect's forms with the learned potential PET-MAD (310 atoms): 177 s on 16 vCPUs (AMD EPYC).", "relaxation with r²SCAN, 3 runs (310 to 311 atoms): 142 to 639 s each on 16 vCPUs (AMD EPYC).", "single point with r²SCAN, 4 runs (310 to 311 atoms): 472 to 1,083 s each on 32 vCPUs (AMD EPYC).", "relaxations with a learned potential, and not DFT (310 atoms): 13 s on one shared H100.", "single point with HSE06, 2 runs (310 to 311 atoms): 339 to 406 s each on one H100.", "single point with LAK, 2 runs (310 to 311 atoms): 738 to 1,085 s each on 32 vCPUs (AMD EPYC).", "single point with PBEsol, 2 runs (310 to 311 atoms): 500 to 825 s each on 32 vCPUs (AMD EPYC)."]}